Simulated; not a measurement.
{"formula": "PrLuSe3", "space_group": "Cmcm", "property": "infrared spectrum", "method": {"name": "r²SCAN+rVV10, from the harmonic vibrations at Γ and the Born charges, with the response to a field in r²SCAN", "program": "our DFT code", "known_error": "In our tests of r²SCAN on 200 measured infrared and Raman lines of 41 crystals, half of the frequencies were within 1.6% and nine in ten within 7%, soft ones worst, but no intensity was compared with a measurement; none of those tests used our PAW files with 4f in the core."}, "notes": ["By symmetry, the optical modes are 4Ag + 3B1g + B2g + 4B3g, seen in Raman spectra alone; 5B1u + 5B2u + 3B3u, seen in infrared spectra alone; and 2Au, seen in neither.", "Only a few kinds of bond are examined in naming a mode's motion, so it may also stretch others.", "The lines are at their harmonic, transverse frequencies. Stability away from Γ wasn't calculated. Intensities are areas, averaged over directions and for a mole of the formula as it's written. A relative one has the largest as 100, and is null where symmetry forbids the line. Brackets give the direction of the field that is absorbed. Only the main shares of the kinetic energy are given.", "The remaining notes are on the crystal's structure and ground state.", "Pr is calculated as trivalent, with its 4f electrons held in the core, so their moment and levels are left out. Its PAW file is pslibrary's, regenerated with an added f projector that was set by agreement with VASP."], "caution": "The crystal's structure or ground state is in some doubt; see the notes after the results.", "structure": {"cell": {"a": 4.02, "b": 13.026, "c": 9.926}, "sites": [["Pr", "4c", 0, 0.2522, 0.25], ["Lu", "4a", 0, 0, 0], ["Se", "4c", 0, 0.9163, 0.25], ["Se", "8f", 0, 0.3573, 0.5613]], "relaxed_in": "r²SCAN+rVV10", "starting_structure": "a measured one from the Crystallography Open Database"}, "values": {"infrared_active_lines": 13, "strongest_line_cm-1": 146, "its_intensity_km_per_mol": 441, "total_intensity_km_per_mol": 1427, "highest_polar_longitudinal_frequency_cm-1": 235, "lines": [{"frequency_cm-1": 49, "symmetry": "Au", "relative_intensity": null, "raman_active": false, "kinetic_energy": "Lu 78%, Se 22%"}, {"frequency_cm-1": 61, "symmetry": "B1u (∥ c)", "relative_intensity": 2, "raman_active": false, "kinetic_energy": "Lu 47%, Se 34%, Pr 18%"}, {"frequency_cm-1": 69, "symmetry": "B3u (∥ a)", "relative_intensity": 3, "raman_active": false, "kinetic_energy": "Lu 52%, Pr 27%, Se 20%"}, {"frequency_cm-1": 70, "symmetry": "B1g", "relative_intensity": null, "raman_active": true, "kinetic_energy": "Pr 64%, Se 36%"}, {"frequency_cm-1": 78, "symmetry": "B3g", "relative_intensity": null, "raman_active": true, "kinetic_energy": "Se 66%, Pr 34%"}, {"frequency_cm-1": 79, "symmetry": "B1u (∥ c)", "relative_intensity": 1, "raman_active": false, "kinetic_energy": "Se 53%, Lu 35%"}, {"frequency_cm-1": 86, "symmetry": "Ag", "relative_intensity": null, "raman_active": true, "kinetic_energy": "Pr 70%, Se 30%"}, {"frequency_cm-1": 103, "symmetry": "B2u (∥ b)", "relative_intensity": 19, "raman_active": false, "kinetic_energy": "Se 82%"}, {"frequency_cm-1": 109, "symmetry": "B2u (∥ b)", "relative_intensity": 0, "raman_active": false, "kinetic_energy": "Lu 61%, Se 30%"}, {"frequency_cm-1": 115, "symmetry": "B1u (∥ c)", "relative_intensity": 32, "raman_active": false, "kinetic_energy": "Pr 42%, Se 29%, Lu 29%"}, {"frequency_cm-1": 117, "symmetry": "Ag", "relative_intensity": null, "raman_active": true, "kinetic_energy": "Se 96%"}, {"frequency_cm-1": 121, "symmetry": "B3g", "relative_intensity": null, "raman_active": true, "kinetic_energy": "Pr 56%, Se 44%"}, {"frequency_cm-1": 132, "symmetry": "B1g", "relative_intensity": null, "raman_active": true, "kinetic_energy": "Se 79%, Pr 21%"}, {"frequency_cm-1": 136, "symmetry": "Au", "relative_intensity": null, "raman_active": false, "kinetic_energy": "Se 78%, Lu 22%", "motion": "stretches Lu–Se"}, {"frequency_cm-1": 137, "symmetry": "B3u (∥ a)", "relative_intensity": 22, "raman_active": false, "kinetic_energy": "Se 66%, Pr 33%"}, {"frequency_cm-1": 146, "symmetry": "B3u (∥ a)", "relative_intensity": 100, "raman_active": false, "kinetic_energy": "Se 70%, Lu 15%", "motion": "stretches Lu–Se"}, {"frequency_cm-1": 150, "symmetry": "B2u (∥ b)", "relative_intensity": 26, "raman_active": false, "kinetic_energy": "Lu 75%, Se 16%", "motion": "stretches Lu–Se"}, {"frequency_cm-1": 152, "symmetry": "B2g", "relative_intensity": null, "raman_active": true, "kinetic_energy": "Se 100%", "motion": "stretches Lu–Se"}, {"frequency_cm-1": 155, "symmetry": "B1u (∥ c)", "relative_intensity": 34, "raman_active": false, "kinetic_energy": "Se 62%, Lu 36%", "motion": "stretches Lu–Se"}, {"frequency_cm-1": 158, "symmetry": "B1g", "relative_intensity": null, "raman_active": true, "kinetic_energy": "Se 85%", "motion": "stretches Lu–Se"}, {"frequency_cm-1": 165, "symmetry": "B2u (∥ b)", "relative_intensity": 56, "raman_active": false, "kinetic_energy": "Se 57%, Pr 42%"}, {"frequency_cm-1": 171, "symmetry": "Ag", "relative_intensity": null, "raman_active": true, "kinetic_energy": "Se 77%, Pr 23%"}, {"frequency_cm-1": 172, "symmetry": "B3g", "relative_intensity": null, "raman_active": true, "kinetic_energy": "Se 95%", "motion": "stretches Lu–Se"}, {"frequency_cm-1": 187, "symmetry": "Ag", "relative_intensity": null, "raman_active": true, "kinetic_energy": "Se 97%"}, {"frequency_cm-1": 188, "symmetry": "B2u (∥ b)", "relative_intensity": 0, "raman_active": false, "kinetic_energy": "Se 74%, Lu 24%", "motion": "stretches Lu–Se"}, {"frequency_cm-1": 212, "symmetry": "B1u (∥ c)", "relative_intensity": 27, "raman_active": false, "kinetic_energy": "Se 78%, Lu 22%", "motion": "stretches Lu–Se"}, {"frequency_cm-1": 218, "symmetry": "B3g", "relative_intensity": null, "raman_active": true, "kinetic_energy": "Se 95%", "motion": "stretches Lu–Se"}]}, "ground_state": {"method": "r²SCAN+rVV10", "program": "our DFT code", "energy_above_hull_meV_per_atom": 0, "magnetic_order_without_4f_moments": "none"}, "notes_on_the_results": {"notes": ["The Born charges, as means over directions and each element's atoms, are 4.04 for Pr, 3.94 for Lu and −2.66 for Se. A line's dipole needn't follow from the mean Born charges, since their principal values run from −3.23 to −1.74 for Se.", "The remaining notes are on the crystal's structure and ground state.", "Learned potentials relaxed some other structures of this formula and put them higher, and DFT didn't calculate them, so one may still be lower.", "At its size, the gap in r²SCAN+rVV10 is typically 20 to 40% too narrow, by our tests, and can be under half the real one."]}, "run_times": {"this_property": ["Our DFT code, r²SCAN+rVV10 finite-difference Γ-point phonons with their ground state (10 atoms, 96 k-points): 5.5 min on 16 vCPUs (Intel Xeon).", "Our DFT code, r²SCAN DFPT permittivity and Born charges with their ground state (10 atoms, 96 k-points, 96-point k-mesh for the field's response in a reduced basis): 6.6 min on 16 vCPUs (Intel Xeon).", "Together these used 3.2 vCPU-hours."]}}